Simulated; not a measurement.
{"compound": "Ge3NH9", "formula": "H9Ge3N", "g_per_mol": 241.0, "smiles": "[GeH3][N]([GeH3])[GeH3]", "crystal": "This packing is hypothetical. The start is the measured structure of Si3NH9 (Barrow and Ebsworth, 1984, Journal of the Chemical Society. Dalton Transactions, Inorganic Chemistry (1972-) 1984 563; COD 4031379), with its Si replaced by Ge. A real crystal of the compound, if there is one, may pack or join in another way, which would probably make it less volatile. As it's used here, it's in P-1 and is made of molecules, with 2 H9Ge3N in a primitive cell.", "method": "Plane-wave PAW DFT in VASP 6.6.1, at 520 eV, without spin–orbit coupling. rev-vdW-DF2 relaxed the crystal, with its cell and in its starting symmetry unless a mode at Γ proved clearly unstable, and the free molecule. r²SCAN-D4, r²SCAN+rVV10 and, in all but the dearest crystals, PBE0-D4 are single points on those structures. The compound is taken to stay this crystal and to evaporate whole: melting, other crystal forms, the loss of a ligand and decomposition weren't calculated, so a value doesn't show that it can be sublimed. Each molecule is in a cube that keeps it over 9 Å from its images, with a dipole correction. The crystal's k-mesh is 3×3×2 for its energies, in a primitive cell of 7.0×7.1×8.1 Å. PBE0's exact exchange is cut off at 7 Å in both phases. No larger or smaller molecule was tried in the vapour. Every method shares rev-vdW-DF2's harmonic vibrations. The crystal has no thermal expansion or disorder, which overstates the entropy of sublimation and the pressure. The gas is ideal, with one conformer and any mirror image. Above its melting point the real pressure is the liquid's, which is lower. The vibrations come from finite differences, of 0.007 Å in the gas and 0.015 Å in the crystal, in a cell of 234 atoms at one k-point, with Phonopy and no dipole–dipole correction. Imaginary modes count as real, and none as under 8 cm⁻¹. By our own approximation, each group that can turn has a weak further spring, so that its entropy tends to a free rotor's and doesn't grow without limit.", "known_errors": ["In a check against measurements, rev-vdW-DF2 met our marks for enthalpies and temperatures, but missed our mark for changes between like compounds. They're mostly halides, carbonyls, cyclopentadienyls and β-diketonates, with no amide or alkoxide. Some vibrations, single points and gases' shapes were redone after its first scores.", "On 69 measured crystals the enthalpy's mean error was 13% in rev-vdW-DF2, 13% in r²SCAN-D4, 19% in r²SCAN+rVV10 and 11% in PBE0-D4, with biases of +8%, +3%, +17% and +3%. Part of that is the measurements', as two of one compound differ by 13% on average, in the 39 that have several. In rev-vdW-DF2 the change between 92 like pairs was off by 14 kJ/mol (81% of its mean size), with the right sign in 40 of the 53 changes of 10 kJ/mol or more.", "On 29, the kelvins at which a measured pressure is reached were off by 8%, 12%, 8% and 12%, in that order of methods, and the pressures by a mean 1.0, 1.6, 1.0 and 1.7 powers of ten. For the 16 metal-organics, hypothetical packings included, log10 of the calculated pressure over the measured one averaged +1.2, +1.9, +0.1 and +2.4, and 9 M(acac)3's entropies of sublimation were 12 to 20% too high, which r²SCAN+rVV10's high enthalpies offset.", "Hypothetical packings were off by 24% in 25 enthalpies and 15% in 6 temperatures, in rev-vdW-DF2. The worst temperature, ZrBr4's, was off by -44%.", "A second DFT program, our DFT code, repeated 44 early crystals' static energies on the same structures. It differed by a mean 1.5% in r²SCAN+rVV10, but was always lower in rev-vdW-DF2: by 4 to 7% for compounds with carbon, and by up to 18% for halides.", "In small crystals, 680 eV (six tested) or finer grids (five) moved the static energies by 0.6% at most. Another 3 Å on the least vacuum and the mesh's least repeat (eleven) moved them by up to 0.3%, or 2% in SbI3. A larger cell for the vibrations moved six crystals' entropies by up to 1.6%, and their lowest optical modes by up to 7%, but in 39 whose first cell had forces of over 0.04 eV/Å it moved the entropy by up to 6%, and in 17 of those a low mode by 10 to 58%. ", "For a random 30 early molecules of over 35 atoms, a longer search of the gas's shapes, from another seed, gained at most 0.6 kJ/mol (0.3% of the static energy). "], "spin": {"net_unpaired_electrons": "0", "about": "No other spin of the crystal's own molecule was calculated."}, "sublimation": [{"change": "Ge3NH9, crystal → Ge3NH9, gas", "static_energy_kJ_per_mol": {"rev-vdW-DF2": 52.1, "r²SCAN-D4": 52.2, "r²SCAN+rVV10": 57.9, "PBE0-D4": 64.1, "range": "12.0 kJ/mol, 21% of their mean size"}, "enthalpy_at_298_K_kJ_per_mol": {"rev-vdW-DF2": 46.8, "r²SCAN-D4": 46.8, "r²SCAN+rVV10": 52.6, "PBE0-D4": 58.7, "range": "11.9 kJ/mol, 23% of their mean size"}, "entropy_at_298_K_and_1_bar_J_per_mol_K": 182, "zero_point_change_kJ_per_mol": -2.6}], "vapour_pressure_over_the_crystal": {"°C": [-125, -75, -25, 25], "log10_Pa": {"r²SCAN+rVV10": [-4.3, 0.6, 3.4, 5.3], "PBE0-D4": [-6.5, -1.1, 4.2]}, "K_at_which_it_is_133_Pa_(1_Torr)": {"rev-vdW-DF2": 199, "r²SCAN-D4": 199, "r²SCAN+rVV10": 223, "PBE0-D4": 248, "range": "49 K, 23% of their mean size"}}, "parts_of_the_first_static_energy_kJ_per_mol": {"parting_the_rigid_molecules_in_rev-vdW-DF2": 54.0, "their_relaxing_in_the_gas_in_rev-vdW-DF2": -1.9, "the_D4_term_of_r²SCAN-D4": 32.6, "the_D4_term_of_PBE0-D4": 66.0}, "in_rev-vdW-DF2": {"mean_bonds_Å": {"relaxed_crystal": {"Ge–N": 1.849}, "gas": {"Ge–N": 1.855}}, "crystal": {"density_g_per_cm3": 2.365, "short_contacts_between_molecules_Å": {"Ge···Ge": 4.09, "Ge···H": 3.06, "H···H": 2.62}, "lowest_optical_modes_at_Γ_cm-1": "19 28 37 49 49 56 58 64 70 81 96 127", "space_group": "P-1", "hall_symbol": "-P 1", "cell_Å_and_degrees": [7.011, 7.085, 8.071, 76.271, 81.729, 60.378], "fractional_sites": "Ge 0.7767 0.8138 0.7158; Ge 0.9172 0.2966 0.7961; Ge 0.2854 0.4479 0.7334; N 0.9921 0.5205 0.7483; H 0.8133 0.9386 0.5400; H 0.5544 0.8159 0.7268; H 0.7839 0.9259 0.8560; H 0.7676 0.3317 0.6561; H 0.1333 0.0778 0.7978; H 0.7933 0.2940 0.9703; H 0.4055 0.3002 0.5987; H 0.2954 0.6666 0.6800; H 0.3944 0.3193 0.9068"}, "gas": {"Ge3NH9": {"search": "The learned potential OrbMol-v2 relaxed 16 shaken starts, with any groups turned, and no other isomer tried. DFT relaxed the shape that it has in the crystal's start, and the potential's lowest. They ended within 0.3 kJ/mol.", "dipole_D": 0.02, "symmetry_within_0.3_Å": {"symmetry_number": 3}, "lowest_modes_cm-1": "42 67 67 106 130 130 295 558 568 568 589 589", "structure_Å": "Ge -1.066 -1.103 -1.017; Ge 1.829 -0.198 -0.038; Ge -0.765 1.278 1.081; N 0.011 0.145 -0.166; H -0.314 -1.576 -2.271; H -1.367 -2.319 -0.110; H -2.384 -0.398 -1.378; H 2.524 1.136 0.281; H 2.146 -1.221 1.078; H 2.284 -0.764 -1.393; H -1.001 0.569 2.435; H 0.197 2.460 1.285; H -2.113 1.738 0.504"}}}, "run_times": ["r²SCAN single point on a molecule, to choose its spin, in VASP (13 atoms): 46 s on 16 vCPUs (AMD EPYC).", "rev-vdW-DF2 relaxation of a crystal and its cell in VASP (26 atoms): 252 s on 16 vCPUs (AMD EPYC).", "rev-vdW-DF2 force constants of a crystal by finite differences in VASP, 5 runs (234 atoms): 3,066 to 4,763 s each on 32 vCPUs (AMD EPYC, Intel Xeon).", "phonons and free energies from the force constants, in Phonopy (26 atoms): 3 s on 4 vCPUs (AMD EPYC).", "single points on a crystal, up to r²SCAN+rVV10, in VASP (26 atoms): 149 s on 16 vCPUs (Intel Xeon).", "single points on a crystal, up to PBE0, in VASP (26 atoms): 1,889 s on 16 vCPUs (AMD EPYC).", "rev-vdW-DF2 single point on a molecule in its crystal's shape, in VASP (13 atoms): 63 s on 16 vCPUs (AMD EPYC).", "a search of a molecule's shapes, with the learned potential OrbMol-v2 (13 atoms): 22 s on 8 vCPUs (Intel Xeon).", "rev-vdW-DF2 relaxation of a molecule in VASP, 2 runs (13 atoms): 306 to 335 s each on 16 vCPUs (AMD EPYC).", "rev-vdW-DF2 force constants of a molecule by finite differences in VASP (13 atoms): 895 s on 16 vCPUs (AMD EPYC).", "single points on a molecule, up to r²SCAN+rVV10, in VASP (13 atoms): 245 s on 16 vCPUs (AMD EPYC).", "single points on a molecule, up to PBE0, in VASP (13 atoms): 101 s on 16 vCPUs (Intel Xeon)."]}